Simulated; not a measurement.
{"formula": "Lu3As2Se", "space_group": "P-3m1", "property": "Bader charges", "method": {"name": "r²SCAN, with Bader's analysis of the density", "program": "our DFT code", "known_error": "In our tests on over 100 crystals, our DFT code's and VASP's mean charges of an element differed by 0.01 e in the median, and by about 0.3 e at most, in perchlorates, where our DFT code's match a calculation with all the electrons."}, "notes": ["A Bader charge is not an oxidation state: in a salt it's usually smaller, and in an alloy it also counts how the atoms share the space.", "Our own script averages the atoms' charges, and gives any maximum of the density on a bond between two like atoms of a non-metal or metalloid to those atoms.", "Electrons between the atoms, as in an electride, count as an atom's unless the density has a maximum there."], "caution": "The crystal's structure or ground state is in some doubt; see the notes after the results.", "structure": {"cell": {"a": 4, "c": 9.819}, "sites": [["Lu", "1a", 0, 0, 0], ["Lu", "2d", "1/3", "2/3", 0.3206], ["As", "2d", "1/3", "2/3", 0.8333], ["Se", "1b", 0, 0, 0.5]], "relaxed_in": "r²SCAN", "starting_structure": "a calculated one from the Open Quantum Materials Database"}, "values": {"mean_charges_e": {"Lu": 1.75, "As": -1.88, "Se": -1.48}, "mean_basin_volumes_Å3": {"Lu": 14.9, "As": 30.4, "Se": 30.6}}, "ground_state": {"method": "r²SCAN", "program": "our DFT code", "energy_above_hull_meV_per_atom": 9, "magnetic_order": "none"}, "notes_on_the_results": {"notes": ["The remaining notes are on the crystal's structure and ground state.", "The crystal lies 9 meV per atom above another structure of this formula, one built by analogy with a form of Tm₃As₂Se, in space group Immm."]}, "run_times": {"this_property": ["Our DFT code, r²SCAN single point with Bader charges (6 atoms, 576 k-points): 11 s on 4 vCPUs (AMD EPYC)."]}}